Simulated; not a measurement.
{"formula": "Sc6ZnSb2", "space_group": "P-62m", "property": "magnetic moments under pressure", "method": {"name": "r²SCAN, from cells of slightly less and more volume with the shape and atoms relaxed, at 0 K", "program": "dft", "known_error": "In our tests of r²SCAN on three strongly magnetic metals, the net moment's fall with pressure was within 12% of the measured one in two of them, but three times too small in YFe₂, and in 29 crystals whose d ln m/d ln V was 1 or more, another meta-GGA found no magnetic order in half, and typically differed by a factor of two in the rest."}, "notes": ["The values leave out spin–orbit coupling.", "The remaining notes are on the crystal's structure and ground state.", "r²SCAN can give a metal moments that are too large, or that the real one lacks, and can choose the wrong order."], "values": {"log_moment_slope_with_log_volume": 0.25, "hydrostatic_bulk_modulus_GPa": 71.5}, "structure": {"cell": {"a": 7.624, "c": 4.086}, "sites": [["Sc", "3f", 0.4059, 0, 0], ["Sc", "3g", 0.7598, 0, 0.5], ["Zn", "1a", 0, 0, 0], ["Sb", "2d", "1/3", "2/3", 0.5]], "relaxed_in": "r²SCAN", "starting_structure": "a calculated one from the Alexandria database"}, "ground_state": {"method": "r²SCAN", "program": "dft", "energy_above_hull_meV_per_atom": 22, "magnetic_order": "ferromagnetic"}, "notes_on_the_results": {"notes": ["With 2% less and more volume (steps of 0.02 in ln V), and the shape and atoms relaxed, in the same magnetic order, the pressure changes by +1.49 and −1.37 GPa, which is a bulk modulus of 71.5 GPa. Each 1% of volume changes a by 0.26% and c by 0.48%.", "The integral of the spin density's size, which is 0.72 μB per atom, changes by −0.55% when squeezed and by +0.44% when stretched, so d ln m/d ln V is 0.25. The net moment changes by −0.022 and +0.014 μB per formula unit."]}, "run_times": {"this_property": ["r²SCAN relaxation in a fixed cell, 5 runs (9 atoms, 588 k-points, spin-polarised): from 25 s (2 steps) to 60 s (3 steps) on 16 vCPUs, summing to 3.5 min."]}}